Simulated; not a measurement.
{"formula": "Ta3In", "space_group": "P4/mmm", "property": "plasma frequency and Fermi velocity", "method": {"name": "r²SCAN", "program": "The DFT code and BoltzTraP2 26.3.1", "known_error": "In our tests on 28 metals, its plasma frequencies missed the measured ones by 13% in the median and were mostly too high, most of all in the magnets Fe and FeSn, at 1.7 and 2.6 times the measured."}, "notes": ["BoltzTraP2 interpolated the bands from 252 irreducible k-points. The sums over the Fermi surface are at 300 K, without spin–orbit coupling. The plasma frequency is Drude's, unscreened. All electrons are taken to have one mean free path λ, which isn't calculated. Correlations that make electrons heavier are left out."], "caution": "The crystal's structure or ground state is in some doubt; see the notes after the results.", "structure": {"cell": {"a": 3.431, "c": 6.355}, "sites": [["Ta", "1a", 0, 0, 0], ["Ta", "2h", 0.5, 0.5, 0.2307], ["In", "1b", 0, 0, 0.5]], "relaxed_in": "r²SCAN", "starting_structure": "a calculated one from the Alexandria database"}, "values": {"plasma_frequency_eV": 3.85, "rms_fermi_velocity_1e5_m_per_s": 4.69, "resistivity_times_mean_free_path_1e-16_ohm_m2": 16.8, "lowest_plasma_frequency_eV": 3.05, "highest_plasma_frequency_eV": 4.19, "resistivity_times_mean_free_path_along_best_axis_1e-16_ohm_m2": 14.3, "resistivity_times_mean_free_path_along_worst_axis_1e-16_ohm_m2": 25.7}, "ground_state": {"method": "r²SCAN", "program": "dft", "energy_above_hull_meV_per_atom": 6, "magnetic_order": "none"}, "notes_on_the_results": {"notes": ["The plasma frequency is 4.19 eV in the ab plane and 3.05 along c, with a root mean square of 3.85.", "The resistivity times λ is 14.3 × 10⁻¹⁶ Ω m² in the ab plane and 25.7 along c, with a harmonic mean of 16.8.", "The remaining notes are on the crystal's structure and ground state.", "Learned potentials relaxed some other structures of this formula and put them higher, and DFT didn't calculate them, so one may still be lower."]}, "run_times": {"this_property": ["r²SCAN single point with band energies, 3 runs (4 atoms, 576 k-points): from 8 s (bands at 105 k-points) to 11 s (bands at 252 k-points) on 4 vCPUs, summing to 29 s.", "BoltzTraP2, band interpolation and Boltzmann transport, 2 runs (4 atoms, 5 bands): 6 s (105 irreducible k-points) and 6 s (252 irreducible k-points) on 4 vCPUs (AMD EPYC).", "Together these used 2.7 vCPU-minutes."]}}